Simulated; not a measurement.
{"formula": "La2SiO5", "space_group": "C2/c", "property": "vacancy", "of": {"defect": "Si vacancy", "charge": 0}, "method": {"name": "r²SCAN supercell, relaxed in a fixed cell", "program": "dft", "known_error": "In 25 pure metals the vacancy's energy was 0.3 eV from the measured one on average and up to 1.1 eV off, and five vacancies other than O's in compounds with a gap were 0.2 to 1.1 eV too low; no alloy or metallic compound was checked, and of magnetic compounds only two oxides, whose O vacancies were 0.3 and 0.9 eV too high."}, "notes": ["It is in a supercell of 96 atoms that repeats every 11.1 Å.", "In the compound the chemical potential of Si is at most its element's, and wherever it is lower, the vacancy costs less by as much.", "Only the neutral defect was calculated, though in a crystal with a gap a charged one may cost less.", "The remaining notes are on the crystal's structure and ground state.", "The gap in r²SCAN is typically 20 to 30% too narrow, by our tests."], "caution": "Some of these results are doubtful; see the notes after them.", "structure": {"cell": {"a": 14.846, "b": 7.052, "c": 11.072, "beta": 121.6}, "sites": [["La", "8f", 0.0369, 0.2495, 0.4628], ["La", "8f", 0.1461, 0.1235, 0.8313], ["Si", "8f", 0.1787, 0.4153, 0.3126], ["O", "8f", 0.0167, 0.0891, 0.8947], ["O", "8f", 0.0964, 0.5143, 0.1589], ["O", "8f", 0.118, 0.2203, 0.3124], ["O", "8f", 0.1913, 0.4448, 0.9386], ["O", "8f", 0.2067, 0.13, 0.6649]], "relaxed_in": "r²SCAN", "starting_structure": "a calculated one from the Alexandria database"}, "values": {"formation_energy_with_its_atom_put_in_its_element_eV": 12.75, "element_as": "Si (space group Fd-3m)", "change_of_net_moment_muB": 0.0}, "ground_state": {"method": "r²SCAN", "program": "dft", "energy_above_hull_meV_per_atom": 23, "magnetic_order": "none"}, "notes_on_the_results": {"notes": ["With no atom moved, it would take 18.12 eV in a run without spin, and perhaps far less with spin.", "Relaxing moves the nearest atoms: 4 O by between 0.90 Å inwards and 0.66 Å outwards. That counts only the distance from the site, and the whole move is up to 1.51 Å. The distances that shorten by 0.4 Å or more, to under 3.6 Å, are 1 La–O from 3.26 to 2.42 Å, 1 O–O from 2.72 to 1.43 Å, 1 O–O from 2.59 to 1.47 Å, 1 La–O from 3.89 to 3.07 Å, 1 La–O from 3.76 to 3.21 Å, 1 La–O from 4.29 to 3.38 Å and 4 more, which may include new bonds.", "The crystal's gap in r²SCAN is 5.13 eV, and the vacancy leaves 2.0 electrons in it, about 0.3 eV above the valence band, and 2.0 electrons in it, about 1.0 eV above the valence band, and 2.0 empty states in it, about 4.2 eV above the valence band. Further filled levels lie up to about 0.2 eV above the valence band.", "A learned potential (PET-OMat) gave DFT its first guess. It also pushed the atoms around this vacancy to look for other minima, and the lowest that it reached in that way led DFT to the form that counts. Such a search can miss a still lower one. Six further starting structures for DFT had a new bond or two between the vacancy's anions. Those gave no clearly lower form. Also relaxed: the same site from its first guess, 0.12 eV higher (its largest move is O's 1.92 Å, its shortest new contact is O–O at 1.44 Å and its highest filled level lies about 1.0 eV above the valence band); the same site from the undistorted crystal, 0.15 eV higher (its largest move is O's 1.95 Å, its shortest new contact is O–O at 1.47 Å and its highest filled level lies about 0.4 eV above the valence band); the same site from a starting structure with bonded anions, 0.29 eV higher (its largest move is O's 1.33 Å, its shortest new contact is O–O at 1.41 Å and its highest filled level lies about 1.2 eV above the valence band); the same site from a starting structure with bonded anions, 0.32 eV higher; the same site from a starting structure with bonded anions, 0.37 eV higher; the same site from a starting structure with bonded anions, 0.51 eV higher.", "The remaining notes are on the crystal's structure and ground state.", "The crystal lies 23 meV per atom above another structure of this formula, one from the Materials Project in space group P2_1/c."]}, "run_times": {"this_property": ["The learned potential PET-OMat, relaxations of a supercell with a vacancy (95 atoms, 1 defect position): 3.5 min on 16 vCPUs (AMD EPYC).", "r²SCAN relaxation in a fixed cell, 10 runs (4 k-points): from 42 s (96 atoms, 6 steps) to 2.4 min (95 atoms, 24 steps) on 16 vCPUs (AMD EPYC), summing to 14 min.", "r²SCAN single point, 22 runs: from 12 s (32 atoms, 54 k-points) to 78 s (95 atoms, 18 k-points) on 16 vCPUs (AMD EPYC), summing to 15 min.", "r²SCAN single point (32 atoms, 12 k-points): 16 s on 4 vCPUs (AMD EPYC).", "Together these used 8.8 vCPU-hours.", "Its runs, timed or not, include those on the perfect crystal, but not any shared ones behind its element's energy."]}}